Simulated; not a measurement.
{"formula": "Ag", "space_group": "Fm-3m", "property": "sound speeds, the Debye temperature, and rough estimates of the thermal conductivity", "method": {"name": "Christoffel's equation for sound, starting from the crystal as relaxed in rVV10", "program": "VASP 6.6.1", "run_in": "rVV10", "by_quantity": ["Debye temperature, longitudinal speed of sound, transverse speed of sound: rVV10, from the elastic constants"], "in_general": "The elastic constants, from strained cells in the ground state's own method, give the speeds and the Debye temperature. Cahill's model gives the conductivity of a glass, and Slack's formula a rough one for the crystal, with no scattering calculated and the anharmonicity guessed from Poisson's ratio. In our test on 51 measured crystals, with r²SCAN's elastic constants, Slack's was typically off by a factor of 2.6, either way. The ground state's own program gives the stresses. Our own scripts fit the elastic constants to them, and apply the published formulas."}, "values": {"longitudinal_sound_speed_of_a_polycrystal_in_km/s": 3.6, "shear_sound_speed_of_a_polycrystal_in_km/s": 1.64, "Debye_mean_of_the_sound_speeds_in_km/s": 1.82, "highest_sound_speed_in_any_direction_in_km/s": 3.86, "lowest_sound_speed_in_any_direction_in_km/s": 1.19, "acoustic_impedance_of_a_polycrystal_in_MRayl": 35.6, "Debye_temperature_from_the_elastic_constants_in_K": 206, "least_lattice_thermal_conductivity_at_300_K_by_Cahill's_model_in_W/(m_K)": 0.53, "lattice_thermal_conductivity_at_300_K_by_Slack's_formula_in_W/(m_K)": null}, "structure": {"cell": {"a": 4.17}, "sites": [["Ag", "4a", 0, 0, 0]], "relaxed_in": "rVV10", "starting_structure": "a measured one from the Crystallography Open Database"}, "notes_on_the_results": {"notes": ["Sound, from the elastic constants by VASP's rVV10: in a polycrystal 3.60 km/s lengthwise and 1.64 in shear, from a bulk modulus of 93.1 GPa, a shear modulus of 26.4 GPa and a density of 9.88 g/cm³. Its acoustic impedance is 35.6 MRayl.", "The three waves' speeds in km/s are 3.36, 2.02 and 2.02 along a. Over all directions they range from 1.19 to 3.86.", "Debye temperature: 206 K, from a mean speed of 1.82 km/s, which is over the single crystal's directions and weights the slowest waves most.", "Cahill's model gives 0.53 W/(m K) at 300 K for the conductivity that its lattice would have as a glass, which is roughly the least that it could have.", "In rVV10 it is a metal, whose electrons carry and scatter heat, so Slack's estimate is left out."]}, "run_times": {"this_calculation": ["The learned potential PET-OMat, finite-difference Hessian to precondition DFT's relaxation, 2 runs (1 atom): 1 s each on 4 vCPUs (AMD EPYC).", "VASP, rVV10 relaxation in a fixed cell for the elastic constants, 2 runs (1 atom, 28×28×28 k-mesh, 1 step): 1.7 to 2.1 min each on 16 vCPUs.", "Together these used 62 vCPU-minutes."]}}